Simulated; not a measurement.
{"formula": "Hf5Mn4Zn", "space_group": "P4/mmm", "property": "magnetic ground state among collinear orders", "method": {"name": "r²SCAN", "program": "dft", "known_error": "On metals of V to Ni other than oxides and halides in our tests, it told rightly whether a magnet has a net moment or is an antiferromagnet in 82 of 96, made strong magnets' net moments 14% too large on average, and gave moments to 13 of 22 that have no magnetic order. Its competing phases and elements may have used any of our builds. Put on one zero, their energies agreed within 0.13 meV per atom in nine of ten, but about one magnetic run in fifty ended in another state."}, "notes": ["The moments are spins alone, and a site's is that within a sphere whose radius is about 0.4 of its atom's shortest bond.", "A label such as Hf1 counts that element's sites, in the structure's order.", "The values with spin–orbit coupling rest on a further run, with no atom moved and the spins started along c. All the others leave it out.", "Moments that are too large can reverse the polarisation's sign, as they do in iron.", "In our tests r²SCAN made most magnetic metals' net moments too large, a few by over half. A weak moment can be several times too large, and even a large one may not be real.", "r²SCAN's large moments on Mn made several metals' volumes over 5% too large in our tests."], "caution": "Some of these results are doubtful; see the notes after them.", "structure": {"cell": {"a": 3.19, "c": 16.803}, "sites": [["Hf", "1a", 0, 0, 0], ["Hf", "2g", 0, 0, 0.2147], ["Hf", "2g", 0, 0, 0.3951], ["Mn", "2h", 0.5, 0.5, 0.1083], ["Mn", "2h", 0.5, 0.5, 0.3064], ["Zn", "1d", 0.5, 0.5, 0.5]], "relaxed_in": "r²SCAN", "starting_structure": "a calculated one from the Alexandria database"}, "values": {"magnetic_order": "ferromagnetic", "kind_of_order_is_decided_in_this_method": false, "net_moment_μB_per_formula_unit": 5.41, "magnetisation_T": 0.37, "site_moments_μB": {"Hf1": -0.46, "Hf2": -0.22, "Hf3": -0.04, "Mn1": 3.48, "Mn2": 0.16}, "spin_polarisation_at_fermi_level_percent": -40, "with_spin_orbit": {"sizes_of_spin_moments_μB": {"Hf": {"from": 0.04, "to": 0.45}, "Mn": {"from": 0.18, "to": 3.49}}, "net_spin_moment_μB_per_formula_unit": 5.49}, "without_it_on_the_same_k_points": {"sizes_of_spin_moments_μB": {"Hf": {"from": 0.03, "to": 0.45}, "Mn": {"from": 0.17, "to": 3.48}}, "net_spin_moment_μB_per_formula_unit": 5.5}, "list_of_orders": [{"order": "parallel spins", "energy_meV_per_magnetic_atom": 0}, {"order": "spins opposed in none of the Mn1–Mn1 pairs at 3.19 Å, none at 3.64 Å and all at 13.16 Å", "energy_meV_per_magnetic_atom": 4.5}, {"order": "spins opposed in none of the Mn1–Mn1 pairs at 3.19 Å, all at 3.64 Å and none at 13.16 Å", "energy_meV_per_magnetic_atom": 32}, {"order": "spins opposed in none of the Mn1–Mn1 pairs at 3.19 Å, all at 3.64 Å and all at 13.16 Å", "energy_meV_per_magnetic_atom": 34}, {"order": "spins opposed in all of the Mn1–Mn1 pairs at 3.19 Å, none at 3.64 Å and none at 13.16 Å", "energy_meV_per_magnetic_atom": 186}]}, "ground_state": {"method": "r²SCAN", "program": "dft", "energy_above_hull_meV_per_atom": 111}, "notes_on_the_results": {"notes": ["By their coarse meshes of k-points, the list's energies can be several meV off.", "The polarisation is averaged over about 0.1 eV, and is negative since it favours the minority spin.", "The magnetic order is undecided, since the lowest states are too close to rank with confidence. One of them has opposed spins and no net moment, and the values are for another. The opposed moments on Hf are too small to count in the order's name, and over 0.5 μB they would make it ferrimagnetic.", "This is the lowest state found from 31 collinear starts. The list's distances and energies, per magnetic atom, are from rougher runs with fewer k-points, on the structure relaxed from parallel spins. With the two compared states relaxed and with the full k-points, the best other state lies 3.2 meV per magnetic atom higher. The list leaves out further states, from +46 up. The atoms that count as magnetic here are half of the Mn."]}}